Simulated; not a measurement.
{"formula": "La2Ru2Ga3", "space_group": "P-1", "property": "surface energy and work function", "of": {"face": "(0 0 1)", "termination": "half a plane of Ga, with Ru at 1.41 Å beneath it as cut"}, "method": {"name": "r²SCAN on a slab", "program": "dft", "known_error": "In our r²SCAN tests, work functions were 0.2 eV too low on average and up to 0.7 (37 faces of 16 crystals), and five elements' mean surface energies within 21% of measurement; compounds' are untested."}, "notes": ["The surface stress is rough: in our test on one face of a metal, it went from 0.8 to 1.9 N/m with the mesh and the thickness.", "The cut leaves half of one plane on each side, and a face that ends in a whole plane can have very different values.", "The cut breaks 14.3 La–Ga (3.33 to 3.46 Å), 9.5 La–Ru (3.47 Å), 9.5 Ru–Ga (2.54 to 2.57 Å), 4.8 Ga–Ga (3.00 Å), 4.8 La–La (3.77 Å) and 4.8 Ru–Ru (3.04 Å) bonds per nm², for the two new faces together.", "The slab is bare and stoichiometric. A learned potential (PET-OMat) chose its cut and starting positions, from which r²SCAN relaxed it. A reconstruction may have been missed, and no other thickness was tried."], "values": {"surface_energy_J_per_m2": 1.2, "work_function_eV": 3.85, "tensile_surface_stress_averaged_over_directions_N_per_m": 1.4, "outer_atoms_move_out_from_slab_middle_A": {"Ga": -0.28}}, "structure": {"cell": {"a": 4.103, "b": 5.433, "c": 7.297, "alpha": 70.64, "beta": 75.35, "gamma": 70.74}, "sites": [["La", "2i", 0.3825, 0.5262, 0.7592], ["Ru", "2i", 0.3975, 0.0326, 0.2073], ["Ga", "1a", 0, 0, 0], ["Ga", "2i", 0.1333, 0.1508, 0.5591]], "relaxed_in": "r²SCAN", "starting_structure": "a calculated one from the Alexandria database", "slab": {"atoms": 28, "thickness_A": 13.6, "surface_cell": {"a": 5.43, "b": 8.21, "gamma": 70.6}}}, "ground_state": {"method": "r²SCAN", "program": "dft", "energy_above_hull_meV_per_atom": 50, "magnetic_order": "none"}, "notes_on_the_results": {"notes": ["Another cut of this face gives 1.16 J/m²."]}, "run_times": {"this_property": ["The learned potential PET-OMat, first guess at the structure, which DFT may not use (7 atoms): 11 s on 4 vCPUs (AMD EPYC).", "The learned potential PET-OMat, screening and relaxations of candidate slabs, 3 runs (at most 112 atoms): from 31 s (1 face) to 3.1 min (15 faces) on 16 vCPUs, summing to 4.7 min.", "r²SCAN relaxation in a fixed cell, 4 runs (cell with vacuum): from 30 s (14 atoms, 63 k-points, 6 steps) to 70 s (28 atoms, 35 k-points, 7 steps) on 16 vCPUs (AMD EPYC), summing to 3.7 min.", "r²SCAN single point, 8 runs: from 24 s (7 atoms, 1,400 k-points) to 61 s (28 atoms, 70 k-points, cell with vacuum) on 16 vCPUs, summing to 5.8 min.", "Together these used 3.8 vCPU-hours.", "These runs were for 4 cuts of its faces together."]}}